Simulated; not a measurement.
{"material": "NiSi₂ on InP(110)", "family": "semiconductors under one contact", "design": {"semiconductor": "InP", "face": "(110)", "contact": "NiSi2"}, "name": "NiSi₂ on InP(110)", "semiconductor": "InP", "semiconductor_face": "(110)", "contact": "NiSi2", "contact_structure": "fluorite type", "contact_space_group": "Fm-3m", "spin": "none, so any magnetic order is left out", "terminating_element": null, "segregated_element": null, "method": "Periodic cells of alternating semiconductor and contact, each with two interfaces and its own orientation of the contact, which takes the strain. The learned potential PET-MAD chose each cell's endings and arrangement. Our DFT code then relaxed all but the semiconductor's middle in r²SCAN (PAW, 480 eV). A barrier joins r²SCAN's Fermi level to the bulk's HSE06 band edges through the electrostatic potential in that middle, with spin–orbit coupling in the valence edge. It and the interface energy are means of the cell's two interfaces. The interface energy is against the bulk semiconductor and the strained contact, whose strain energy is the learned potential's, at the chemical potentials given, which are in the middle of any range that is left free, and against the pure element for any added atoms. That with no reservoir has each cell at the potentials that favour it least, of those that the two crystals allow. A relaxation has settled once its forces are under 0.12 eV/Å and the next step promises under 0.03 eV, or once they are under 0.35 eV/Å and two steps have gained under 0.03 eV.", "check_against_measurements": {"summary": "The calculated electron barriers were compared with 84 published values, for cleanly laid metals and a few silicides on 16 semiconductors, and their difference between two semiconductors under one contact was 0.42 eV off (root mean square), or 0.38 eV without two partly finished cases. Diamond, SiC, GaN and ZnO were then set aside, as their barriers had been 0.6 to 1.2 eV off in separate checks of changing the contact, and on the other eleven it was 0.30 eV off, against 0.58 eV for predicting none, with barriers that were 0.16 eV too low on average, and nearly 0.4 eV on ZnS, ZnTe and CdTe. The difference between two contacts on one III–V crystal was worse than predicting none, and so was that between two nitrides or other such compounds on Si or Ge. On Ge, counting a later comparison, six of the seven contacts that were calculated under 0.35 eV measure 0.49 to 0.60. The ordered alloys, InAs, GaSb, AlSb, AlP, BP, BAs, BeTe, CdSe, the polar faces of CdS, compound contacts on any of these but Si and Ge, hole barriers, interface energies and the effect of changing the face are unchecked.", "properties": {"electron barrier": {"bar": "missed, with an error in a change of 0.42 eV, against a bar of 0.40 and 1.50 for predicting no change, once two partly finished cases are counted", "least_change_taken_as_resolved": "0.45 eV"}}, "failed": {"a barrier's change between two contacts on one III–V crystal": "an error in a change of 0.22 eV, against a bar of 0.40 and 0.17 for predicting no change", "a barrier's change between two nitrides or other such compounds on Si or Ge": "an error in a change of 0.36 eV, against a bar of 0.40 and 0.26 for predicting no change"}}, "notes": ["every interface is clean and at 0 K; the search lets the outer 3 to 4 Å of each crystal mix, which for a reactive metal can take up most or all of the contact, as that may be only 11 Å thick", "the search is short and can miss the lowest arrangement, and the barriers have no image lowering or band bending", "the k-mesh is shifted to leave out the zone's centre, so states at a band's very edge aren't sampled; a negative barrier means that the Fermi level lies in the band, and its size is rough", "VASP supplied the band edges' small steps from the k-mesh to the true extrema, and the spin–orbit shift"], "electron_barrier_eV": 0.37, "hole_barrier_eV": 0.97, "hse06_band_gap_eV": 1.34, "interface_energy_J_per_m2": 0.93, "interface_energy_with_no_reservoir_J_per_m2": 1.16, "values_are": "means over the cells", "cells_without_a_result": 0, "barrier_standard_error_eV": 0.1, "barrier_standard_error_is": "from the 0.14 eV by which such a contact's cells usually scatter", "chemical_potentials_against_the_elements_eV": {"In": -0.38, "P": -0.38, "Ni": -0.53, "Si": -0.26}, "cells": [{"contact_face": "(111)", "contact_strains_percent": [5.5, -7.0], "area_angstrom2": 98.6, "formula": "In52Ni40P52Si64", "electron_barrier_eV": 0.4, "hole_barrier_eV": 0.93, "interface_energy_J_per_m2": 0.88, "rough_electron_barriers_at_the_semiconductors_upper_and_lower_faces_from_the_field_in_its_middle_eV": [0.51, 0.3], "k_mesh": [4, 2, 1], "largest_force_eV_per_angstrom": 0.061, "relaxation_settled": true, "thickest_mixed_layer_angstrom": 0.0, "contact_atoms": 104, "contact_atoms_over_3.6_angstrom_from_the_semiconductors": 72, "structure_from_the_learned_potential": {"lattice_angstrom": [[4.174, 5.904, 0.0], [-12.523, 5.904, 0.0], [1.501, -2.764, 40.353]], "species": ["Ni", "Ni", "Ni", "Ni", "Ni", "Ni", "Ni", "Ni", "Si", "Si", "Si", "Si", "Si", "Si", "Si", "Si", "Si", "Si", "Si", "Si", "Si", "Si", "Si", "Si", "Ni", "Ni", "Ni", "Ni", "Ni", "Ni", "Ni", "Ni", "P", "P", "P", "P", "In", "In", "In", "In", "In", "In", "In", "In", "P", "P", "P", "P", "P", "P", "P", "In", "In", "In", "P", "In", "In", "P", "In", "In", "P", "In", "P", "P", "In", "In", "In", "In", "P", "P", "P", "P", "In", "In", "In", "In", "P", "P", "P", "P", "In", "In", "In", "In", "P", "P", "P", "P", "In", "In", "In", "In", "P", "P", "P", "P", "In", "In", "In", "In", "P", "P", "P", "P", "In", "In", "In", "In", "P", "P", "P", "P", "In", "P", "In", "In", "P", "In", "P", "P", "P", "P", "P", "In", "In", "In", "P", "In", "In", "In", "In", "In", "P", "P", "P", "P", "Ni", "Ni", "Ni", "Ni", "Ni", "Ni", "Ni", "Ni", "Si", "Si", "Si", "Si", "Si", "Si", "Si", "Si", "Si", "Si", "Si", "Si", "Si", "Si", "Si", "Si", "Ni", "Ni", "Ni", "Ni", "Ni", "Ni", "Ni", "Ni", "Si", "Si", "Si", "Si", "Si", "Si", "Si", "Si", "Si", "Si", "Si", "Si", "Si", "Si", "Si", "Si", "Ni", "Ni", "Ni", "Ni", "Ni", "Ni", "Ni", "Ni", "Si", "Si", "Si", "Si", "Si", "Si", "Si", "Si", "Si", "Si", "Si", "Si", "Si", "Si", "Si", "Si"], "cartesian_positions_angstrom": [[-1.877, 4.274, -18.154], [1.809, 3.546, -18.138], [-7.061, 8.704, -18.136], [-5.538, 4.983, -18.106], [-3.445, 7.963, -18.068], [0.211, 7.208, -18.059], [-0.306, 0.604, -18.046], [-9.169, 5.794, -18.046], [-5.413, 7.192, -17.271], [-0.179, 2.838, -17.27], [-3.854, 3.518, -17.259], [-1.785, 6.481, -17.241], [-6.987, 10.936, -17.236], [-9.028, 8.011, -17.238], [1.887, 5.76, -17.219], [-7.549, 4.273, -17.215], [-6.913, 8.724, -15.805], [1.879, 3.53, -15.791], [-1.873, 4.234, -15.801], [-5.54, 4.885, -15.754], [-9.25, 5.854, -15.665], [-3.493, 7.965, -15.656], [0.166, 7.207, -15.629], [-0.347, 0.657, -15.617], [-5.497, 7.051, -15.048], [-0.169, 2.971, -15.037], [-1.882, 6.38, -15.022], [-3.872, 3.544, -15.002], [1.815, 5.671, -14.985], [-8.932, 8.139, -14.996], [-7.053, 10.9, -14.986], [-7.586, 4.314, -14.959], [-7.515, 6.499, -14.172], [-3.849, 5.687, -14.127], [-0.184, 5.091, -14.07], [-8.994, 10.338, -13.981], [-11.031, 7.472, -13.698], [-2.15, 2.167, -13.648], [-1.712, 8.7, -13.588], [-5.418, 9.354, -13.45], [-8.177, 6.125, -11.584], [-4.154, 6.144, -11.529], [-0.099, 5.796, -11.511], [-8.541, 11.35, -11.487], [-6.135, 7.741, -11.457], [-1.996, 7.496, -11.381], [-2.114, 1.252, -11.329], [-10.585, 6.986, -11.301], [-4.124, 4.527, -9.5], [-8.239, 4.573, -9.464], [-0.034, 4.34, -9.423], [-2.138, 2.923, -9.396], [-10.536, 8.689, -9.368], [-6.202, 3.07, -9.329], [-8.424, 10.122, -9.294], [-6.14, 8.976, -9.279], [-0.011, 5.872, -7.326], [-2.055, 7.403, -7.318], [-4.129, 5.912, -7.313], [4.111, 5.864, -7.313], [-2.121, 1.466, -7.309], [-8.309, 5.94, -7.294], [-6.202, 7.395, -7.288], [-10.476, 7.298, -7.258], [-6.262, 8.855, -5.218], [-6.262, 2.952, -5.218], [-10.436, 8.855, -5.218], [-2.087, 2.952, -5.218], [-8.349, 4.428, -5.218], [-4.174, 4.428, -5.218], [-8.349, 10.331, -5.218], [0.0, 4.428, -5.218], [-8.349, 5.904, -3.131], [-4.174, 5.904, -3.131], [-12.524, 5.904, -3.131], [0.0, 5.904, -3.131], [-6.262, 7.38, -3.131], [-2.087, 7.38, -3.131], [-10.436, 7.38, -3.131], [-2.087, 1.476, -3.131], [-6.262, 8.855, -1.044], [-6.262, 2.952, -1.044], [-10.436, 8.855, -1.044], [-2.087, 2.952, -1.044], [-8.349, 4.428, -1.044], [-4.174, 4.428, -1.044], [-8.349, 10.331, -1.044], [0.0, 4.428, -1.044], [-8.349, 5.904, 1.044], [-4.174, 5.904, 1.044], [-12.524, 5.904, 1.044], [0.0, 5.904, 1.044], [-6.262, 7.38, 1.044], [-2.087, 7.38, 1.044], [-10.436, 7.38, 1.044], [-2.087, 1.476, 1.044], [-6.262, 8.855, 3.131], [-6.262, 2.952, 3.131], [-10.436, 8.855, 3.131], [-2.087, 2.952, 3.131], [-8.349, 4.428, 3.131], [-4.174, 4.428, 3.131], [-8.349, 10.331, 3.131], [0.0, 4.428, 3.131], [-8.349, 5.904, 5.218], [-4.174, 5.904, 5.218], [-12.524, 5.904, 5.218], [0.0, 5.904, 5.218], [-6.262, 7.38, 5.218], [-2.087, 7.38, 5.218], [-10.436, 7.38, 5.218], [-2.087, 1.476, 5.218], [-2.054, 3.074, 7.213], [-8.401, 4.299, 7.254], [-6.216, 2.956, 7.275], [2.056, 2.981, 7.28], [-4.154, 4.483, 7.317], [-6.34, 8.784, 7.334], [-8.373, 10.324, 7.355], [0.039, 4.528, 7.397], [-10.413, 7.282, 9.268], [-6.356, 7.104, 9.281], [-1.983, 1.656, 9.297], [0.036, 6.187, 9.405], [-8.474, 5.595, 9.423], [4.134, 5.923, 9.43], [-2.096, 7.547, 9.422], [-4.131, 5.813, 9.585], [-5.328, 3.504, 11.215], [-1.909, 2.949, 11.515], [-10.681, 8.219, 11.585], [-6.96, 7.613, 11.647], [-8.945, 4.544, 11.887], [-8.509, 11.181, 12.001], [0.312, 5.87, 12.051], [-3.369, 6.605, 12.202], [-3.316, 8.917, 12.889], [-6.794, 9.876, 12.894], [2.051, 4.559, 12.893], [-1.66, 5.228, 12.92], [-8.964, 6.616, 12.973], [-0.181, 1.502, 12.984], [-3.878, 2.138, 12.989], [-5.284, 5.962, 13.058], [-8.822, 8.892, 13.557], [-0.008, 3.72, 13.56], [-7.299, 5.193, 13.616], [-3.7, 4.378, 13.641], [-1.716, 7.468, 13.694], [1.995, 6.732, 13.706], [-11.02, 6.103, 13.711], [-5.31, 8.2, 13.719], [1.952, 4.469, 15.141], [-6.92, 9.701, 15.147], [-3.297, 8.918, 15.156], [-1.728, 5.172, 15.162], [-8.998, 6.675, 15.192], [-0.167, 1.522, 15.217], [-3.822, 2.219, 15.223], [-5.376, 5.918, 15.25], [-8.888, 8.915, 15.979], [-0.036, 3.745, 16.002], [-1.653, 7.404, 16.029], [-5.271, 8.177, 16.04], [-3.695, 4.448, 16.046], [-7.364, 5.184, 16.053], [2.032, 6.665, 16.075], [-11.004, 5.974, 16.078], [-9.362, 4.486, 16.836], [-7.255, 7.418, 16.804], [-10.89, 8.193, 16.792], [-2.027, 2.989, 16.808], [-5.701, 3.717, 16.816], [-8.826, 11.109, 16.816], [0.024, 5.939, 16.813], [-3.624, 6.675, 16.833], [-8.898, 8.894, 18.313], [-11.011, 5.945, 18.365], [2.033, 6.663, 18.361], [-1.614, 7.4, 18.337], [-5.256, 8.163, 18.345], [-0.04, 3.722, 18.328], [-3.703, 4.464, 18.351], [-7.36, 5.2, 18.354], [-8.82, 11.091, 19.157], [-10.891, 8.172, 19.13], [-2.033, 2.992, 19.141], [-5.69, 3.715, 19.143], [-9.345, 4.465, 19.168], [0.043, 5.927, 19.152], [-3.598, 6.69, 19.158], [-7.244, 7.428, 19.135], [-9.228, 6.692, 19.929], [-7.156, 9.636, 19.972], [1.711, 4.467, 19.966], [-1.945, 5.203, 19.964], [-5.583, 5.941, 19.93], [-0.357, 1.516, 19.916], [-4.022, 2.24, 19.938], [-3.503, 8.907, 19.977], [-8.816, 11.089, 21.492], [-10.886, 8.152, 21.472], [-2.041, 2.984, 21.474], [-5.675, 3.714, 21.466], [-9.332, 4.471, 21.496], [0.053, 5.907, 21.485], [-3.581, 6.701, 21.481], [-7.222, 7.437, 21.47]]}, "structure_relaxed_in_r2scan": {"lattice_angstrom": [[4.174, 5.904, 0.0], [-12.523, 5.904, 0.0], [1.369, -2.759, 40.309]], "species": ["Ni", "Ni", "Ni", "Ni", "Ni", "Ni", "Ni", "Ni", "Si", "Si", "Si", "Si", "Si", "Si", "Si", "Si", "Si", "Si", "Si", "Si", "Si", "Si", "Si", "Si", "Ni", "Ni", "Ni", "Ni", "Ni", "Ni", "Ni", "Ni", "P", "P", "P", "P", "In", "In", "In", "In", "In", "In", "In", "In", "P", "P", "P", "P", "P", "P", "P", "In", "In", "In", "P", "In", "In", "P", "In", "In", "P", "In", "P", "P", "In", "In", "In", "In", "P", "P", "P", "P", "In", "In", "In", "In", "P", "P", "P", "P", "In", "In", "In", "In", "P", "P", "P", "P", "In", "In", "In", "In", "P", "P", "P", "P", "In", "In", "In", "In", "P", "P", "P", "P", "In", "In", "In", "In", "P", "P", "P", "P", "In", "P", "In", "In", "P", "In", "P", "P", "P", "P", "P", "In", "In", "In", "P", "In", "In", "In", "In", "In", "P", "P", "P", "P", "Ni", "Ni", "Ni", "Ni", "Ni", "Ni", "Ni", "Ni", "Si", "Si", "Si", "Si", "Si", "Si", "Si", "Si", "Si", "Si", "Si", "Si", "Si", "Si", "Si", "Si", "Ni", "Ni", "Ni", "Ni", "Ni", "Ni", "Ni", "Ni", "Si", "Si", "Si", "Si", "Si", "Si", "Si", "Si", "Si", "Si", "Si", "Si", "Si", "Si", "Si", "Si", "Ni", "Ni", "Ni", "Ni", "Ni", "Ni", "Ni", "Ni", "Si", "Si", "Si", "Si", "Si", "Si", "Si", "Si", "Si", "Si", "Si", "Si", "Si", "Si", "Si", "Si"], "cartesian_positions_angstrom": [[-1.851, 4.249, -18.143], [1.836, 3.532, -18.126], [-7.035, 8.693, -18.125], [-5.513, 4.973, -18.088], [-3.42, 7.927, -18.062], [0.236, 7.178, -18.048], [-0.273, 0.568, -18.025], [-9.134, 5.777, -18.023], [-5.398, 7.182, -17.264], [-0.155, 2.807, -17.268], [-3.832, 3.491, -17.259], [-1.759, 6.452, -17.238], [-6.949, 10.914, -17.227], [-9.009, 7.999, -17.23], [1.91, 5.741, -17.213], [-7.517, 4.236, -17.213], [-6.946, 8.72, -15.795], [1.862, 3.538, -15.779], [-1.889, 4.242, -15.793], [-5.567, 4.893, -15.734], [-9.265, 5.864, -15.644], [-3.515, 7.938, -15.649], [0.143, 7.195, -15.612], [-0.387, 0.644, -15.588], [-5.526, 7.044, -15.029], [-0.194, 2.974, -15.043], [-1.903, 6.364, -15.008], [-3.898, 3.553, -15.014], [1.778, 5.667, -14.974], [-8.957, 8.143, -14.994], [-7.08, 10.901, -14.98], [-7.61, 4.277, -14.968], [-7.52, 6.452, -14.191], [-3.851, 5.664, -14.137], [-0.2, 5.064, -14.071], [-9.008, 10.328, -13.977], [-11.04, 7.447, -13.729], [-2.176, 2.157, -13.677], [-1.734, 8.669, -13.616], [-5.439, 9.354, -13.482], [-8.188, 6.197, -11.6], [-4.154, 6.162, -11.544], [-0.099, 5.8, -11.526], [-8.552, 11.36, -11.506], [-6.128, 7.774, -11.46], [-1.993, 7.506, -11.382], [-2.118, 1.268, -11.343], [-10.605, 7.008, -11.311], [-4.128, 4.539, -9.505], [-8.242, 4.603, -9.479], [-0.037, 4.352, -9.424], [-2.139, 2.926, -9.404], [-10.536, 8.703, -9.376], [-6.211, 3.078, -9.333], [-8.425, 10.14, -9.299], [-6.136, 8.992, -9.28], [-0.014, 5.873, -7.336], [-2.058, 7.412, -7.316], [-4.13, 5.912, -7.323], [4.109, 5.868, -7.323], [-2.124, 1.474, -7.307], [-8.312, 5.947, -7.305], [-6.203, 7.406, -7.289], [-10.478, 7.309, -7.26], [-6.262, 8.855, -5.218], [-6.262, 2.952, -5.218], [-10.436, 8.855, -5.218], [-2.087, 2.952, -5.218], [-8.349, 4.428, -5.218], [-4.174, 4.428, -5.218], [-8.349, 10.331, -5.218], [0.0, 4.428, -5.218], [-8.349, 5.904, -3.131], [-4.174, 5.904, -3.131], [-12.524, 5.904, -3.131], [0.0, 5.904, -3.131], [-6.262, 7.38, -3.131], [-2.087, 7.38, -3.131], [-10.436, 7.38, -3.131], [-2.087, 1.476, -3.131], [-6.262, 8.855, -1.044], [-6.262, 2.952, -1.044], [-10.436, 8.855, -1.044], [-2.087, 2.952, -1.044], [-8.349, 4.428, -1.044], [-4.174, 4.428, -1.044], [-8.349, 10.331, -1.044], [0.0, 4.428, -1.044], [-8.349, 5.904, 1.044], [-4.174, 5.904, 1.044], [-12.524, 5.904, 1.044], [0.0, 5.904, 1.044], [-6.262, 7.38, 1.044], [-2.087, 7.38, 1.044], [-10.436, 7.38, 1.044], [-2.087, 1.476, 1.044], [-6.262, 8.855, 3.131], [-6.262, 2.952, 3.131], [-10.436, 8.855, 3.131], [-2.087, 2.952, 3.131], [-8.349, 4.428, 3.131], [-4.174, 4.428, 3.131], [-8.349, 10.331, 3.131], [0.0, 4.428, 3.131], [-8.349, 5.904, 5.218], [-4.174, 5.904, 5.218], [-12.524, 5.904, 5.218], [0.0, 5.904, 5.218], [-6.262, 7.38, 5.218], [-2.087, 7.38, 5.218], [-10.436, 7.38, 5.218], [-2.087, 1.476, 5.218], [-2.048, 3.058, 7.221], [-8.389, 4.292, 7.252], [-6.22, 2.913, 7.309], [2.068, 2.973, 7.291], [-4.166, 4.446, 7.282], [-6.331, 8.772, 7.353], [-8.359, 10.322, 7.348], [0.043, 4.521, 7.389], [-10.396, 7.287, 9.284], [-6.335, 7.092, 9.307], [-1.982, 1.642, 9.309], [0.036, 6.176, 9.412], [-8.452, 5.595, 9.421], [4.152, 5.918, 9.431], [-2.124, 7.495, 9.476], [-4.142, 5.715, 9.569], [-5.302, 3.49, 11.241], [-1.882, 2.982, 11.512], [-10.647, 8.244, 11.598], [-6.947, 7.648, 11.667], [-8.917, 4.595, 11.904], [-8.477, 11.198, 12.01], [0.363, 5.888, 12.076], [-3.28, 6.659, 12.251], [-3.253, 8.983, 12.909], [-6.745, 9.892, 12.902], [2.105, 4.568, 12.901], [-1.583, 5.251, 12.938], [-8.931, 6.645, 12.985], [-0.139, 1.512, 12.985], [-3.819, 2.12, 13.001], [-5.186, 6.006, 13.072], [-8.784, 8.926, 13.577], [0.04, 3.74, 13.571], [-7.235, 5.244, 13.608], [-3.626, 4.386, 13.626], [-1.67, 7.491, 13.712], [2.05, 6.724, 13.704], [-10.979, 6.109, 13.709], [-5.245, 8.238, 13.716], [1.974, 4.476, 15.151], [-6.886, 9.703, 15.153], [-3.265, 8.95, 15.174], [-1.712, 5.176, 15.178], [-8.992, 6.718, 15.206], [-0.146, 1.549, 15.219], [-3.801, 2.254, 15.231], [-5.363, 5.954, 15.265], [-8.865, 8.943, 15.991], [-0.017, 3.762, 16.004], [-1.625, 7.406, 16.032], [-5.241, 8.192, 16.047], [-3.69, 4.482, 16.046], [-7.353, 5.225, 16.046], [2.056, 6.68, 16.068], [-10.989, 5.982, 16.074], [-9.344, 4.496, 16.83], [-7.236, 7.442, 16.788], [-10.87, 8.204, 16.768], [-2.016, 3.01, 16.785], [-5.69, 3.736, 16.795], [-8.814, 11.121, 16.819], [0.044, 5.951, 16.808], [-3.606, 6.694, 16.833], [-8.924, 8.904, 18.313], [-11.036, 5.941, 18.363], [2.012, 6.664, 18.357], [-1.637, 7.408, 18.336], [-5.278, 8.174, 18.346], [-0.066, 3.729, 18.323], [-3.729, 4.481, 18.342], [-7.389, 5.21, 18.347], [-8.851, 11.085, 19.16], [-10.927, 8.169, 19.106], [-2.072, 2.993, 19.114], [-5.726, 3.722, 19.118], [-9.376, 4.465, 19.168], [0.016, 5.935, 19.148], [-3.626, 6.699, 19.16], [-7.276, 7.432, 19.115], [-9.271, 6.692, 19.902], [-7.199, 9.629, 19.959], [1.663, 4.46, 19.947], [-1.985, 5.197, 19.938], [-5.624, 5.939, 19.902], [-0.404, 1.511, 19.89], [-4.07, 2.248, 19.919], [-3.545, 8.91, 19.964], [-8.914, 11.076, 21.488], [-10.985, 8.138, 21.45], [-2.134, 2.969, 21.451], [-5.771, 3.713, 21.446], [-9.429, 4.463, 21.496], [-0.048, 5.899, 21.481], [-3.676, 6.694, 21.47], [-7.321, 7.426, 21.45]]}}, {"contact_face": "(110)", "contact_strains_percent": [-5.1, -5.1], "area_angstrom2": 73.9, "formula": "In36Ni28P36Si52", "electron_barrier_eV": 0.33, "hole_barrier_eV": 1.01, "interface_energy_J_per_m2": 0.98, "rough_electron_barriers_at_the_semiconductors_upper_and_lower_faces_from_the_field_in_its_middle_eV": [0.24, 0.42], "k_mesh": [4, 4, 1], "largest_force_eV_per_angstrom": 0.064, "relaxation_settled": true, "thickest_mixed_layer_angstrom": 0.0, "contact_atoms": 80, "contact_atoms_over_3.6_angstrom_from_the_semiconductors": 59, "structure_from_the_learned_potential": {"lattice_angstrom": [[4.174, 5.904, 0.0], [-8.349, 5.904, 0.0], [0.347, -2.773, 38.83]], "species": ["Ni", "Ni", "Ni", "Si", "Ni", "Si", "Si", "Si", "Si", "Si", "Si", "Si", "Si", "Ni", "Si", "Ni", "Si", "Ni", "Si", "Si", "Ni", "In", "P", "P", "In", "P", "In", "In", "In", "P", "P", "In", "P", "P", "P", "In", "In", "In", "P", "In", "In", "In", "P", "P", "P", "In", "In", "In", "P", "P", "P", "In", "In", "In", "P", "P", "P", "In", "In", "In", "P", "P", "P", "In", "In", "In", "P", "P", "P", "In", "In", "In", "P", "P", "P", "In", "In", "In", "P", "P", "P", "P", "P", "P", "In", "In", "In", "In", "P", "In", "In", "P", "P", "Si", "Si", "Ni", "Ni", "Si", "Si", "Ni", "Si", "Ni", "Si", "Si", "Si", "Si", "Si", "Si", "Si", "Si", "Si", "Si", "Ni", "Ni", "Ni", "Ni", "Si", "Si", "Si", "Si", "Si", "Si", "Si", "Si", "Ni", "Ni", "Ni", "Ni", "Si", "Si", "Si", "Si", "Si", "Si", "Si", "Si", "Ni", "Ni", "Ni", "Ni", "Si", "Si", "Si", "Si", "Si", "Si", "Si", "Si", "Ni", "Ni", "Ni", "Ni"], "cartesian_positions_angstrom": [[-0.392, 4.494, -15.402], [-2.439, 10.434, -15.376], [1.708, 7.473, -15.381], [-2.531, 3.777, -15.332], [-4.561, 7.477, -15.262], [1.715, 5.263, -15.289], [-4.563, 9.773, -15.257], [-0.418, 6.772, -15.261], [-6.686, 6.749, -15.182], [-2.454, 8.183, -15.171], [-0.348, 2.259, -15.184], [-4.482, 5.233, -15.046], [-1.542, 5.177, -13.474], [2.667, 4.629, -13.415], [-5.512, 8.314, -13.333], [-1.311, 7.519, -13.349], [0.552, 3.913, -13.317], [-3.528, 3.988, -13.306], [-1.637, 9.766, -13.275], [2.667, 6.88, -13.281], [0.662, 1.63, -13.267], [-3.663, 10.937, -11.935], [-2.8, 2.237, -11.936], [-6.237, 7.231, -11.485], [-4.156, 5.657, -11.432], [-2.313, 7.429, -11.355], [-0.077, 6.108, -11.262], [-2.102, 2.968, -9.507], [-6.196, 8.863, -9.459], [-4.151, 10.38, -9.431], [0.04, 4.402, -9.397], [-2.124, 8.859, -9.272], [-4.207, 4.385, -9.243], [-2.072, 1.502, -7.381], [-6.268, 7.414, -7.332], [4.177, 5.924, -7.317], [0.03, 5.895, -7.295], [-4.195, 5.936, -7.251], [-2.077, 7.335, -7.252], [-2.087, 8.855, -5.218], [-6.262, 8.855, -5.218], [-2.087, 2.952, -5.218], [-4.174, 4.428, -5.218], [-4.174, 10.331, -5.218], [0.0, 4.428, -5.218], [-4.174, 5.904, -3.131], [-4.174, 11.807, -3.131], [0.0, 5.904, -3.131], [-2.087, 7.38, -3.131], [-6.262, 7.38, -3.131], [2.087, 7.38, -3.131], [-2.087, 8.855, -1.044], [-6.262, 8.855, -1.044], [-2.087, 2.952, -1.044], [-4.174, 4.428, -1.044], [-4.174, 10.331, -1.044], [0.0, 4.428, -1.044], [-4.174, 5.904, 1.044], [-8.349, 5.904, 1.044], [0.0, 5.904, 1.044], [-2.087, 7.38, 1.044], [-6.262, 7.38, 1.044], [2.087, 7.38, 1.044], [-2.087, 8.855, 3.131], [-6.262, 8.855, 3.131], [-2.087, 2.952, 3.131], [-4.174, 4.428, 3.131], [-4.174, 10.331, 3.131], [0.0, 4.428, 3.131], [-4.174, 5.904, 5.218], [-8.349, 5.904, 5.218], [0.0, 5.904, 5.218], [-2.087, 7.38, 5.218], [-6.262, 7.38, 5.218], [2.087, 7.38, 5.218], [2.097, 3.0, 7.248], [-2.094, 2.96, 7.292], [-2.106, 8.857, 7.284], [0.0, 4.428, 7.316], [-4.188, 4.414, 7.322], [-4.173, 10.369, 7.348], [-6.264, 7.38, 9.292], [-2.072, 7.262, 9.304], [2.052, 7.426, 9.414], [-4.22, 5.9, 9.395], [-0.02, 0.073, 9.434], [0.033, 5.852, 9.442], [-2.045, 8.793, 11.28], [-4.081, 10.348, 11.455], [-6.17, 8.642, 11.458], [-2.363, 2.888, 11.565], [0.035, 4.304, 11.512], [-4.303, 4.547, 11.583], [1.179, 5.453, 13.228], [-5.135, 5.414, 13.59], [-0.933, 4.685, 13.617], [-3.234, 10.659, 13.62], [-1.103, 6.994, 13.645], [-7.429, 6.997, 13.695], [1.082, 7.574, 13.748], [-5.353, 9.966, 13.778], [-5.313, 7.697, 13.756], [-3.157, 8.321, 13.74], [-1.01, 2.41, 13.868], [-2.114, 5.384, 15.476], [-2.171, 9.91, 15.533], [0.015, 8.404, 15.562], [-4.18, 11.33, 15.624], [-0.076, 4.013, 15.616], [-4.268, 6.947, 15.646], [-6.274, 8.381, 15.693], [2.001, 6.952, 15.7], [-4.249, 4.733, 15.659], [-2.135, 7.658, 15.707], [2.038, 4.714, 15.801], [-0.027, 1.748, 15.844], [-3.132, 8.372, 17.64], [1.009, 5.446, 17.663], [-5.223, 5.422, 17.63], [-1.076, 2.488, 17.669], [-3.23, 4.015, 17.601], [-7.365, 6.934, 17.698], [-1.126, 6.952, 17.602], [-5.287, 9.9, 17.671], [-1.114, 4.723, 17.614], [-5.254, 7.663, 17.673], [0.976, 7.686, 17.672], [-3.168, 10.601, 17.626], [-2.109, 5.423, 19.61], [-6.272, 8.38, 19.617], [-0.02, 8.393, 19.625], [-4.18, 11.321, 19.618], [1.993, 6.961, 19.613], [-2.162, 9.896, 19.609], [-0.095, 4.006, 19.594], [-4.241, 6.943, 19.606], [-0.055, 1.761, 19.618], [-4.231, 4.719, 19.631], [2.033, 4.718, 19.616], [-2.129, 7.656, 19.6], [-1.068, 2.476, 21.58], [-5.223, 5.418, 21.66], [1.021, 5.433, 21.58], [-3.128, 8.376, 21.587], [-5.286, 9.893, 21.573], [-1.117, 6.942, 21.59], [-7.369, 6.937, 21.554], [-3.218, 4.003, 21.632], [-3.173, 10.611, 21.581], [0.984, 7.677, 21.562], [-5.258, 7.657, 21.533], [-1.097, 4.705, 21.564]]}, "structure_relaxed_in_r2scan": {"lattice_angstrom": [[4.174, 5.904, 0.0], [-8.349, 5.904, 0.0], [0.372, -2.78, 38.839]], "species": ["Ni", "Ni", "Ni", "Si", "Ni", "Si", "Si", "Si", "Si", "Si", "Si", "Si", "Si", "Ni", "Si", "Ni", "Si", "Ni", "Si", "Si", "Ni", "In", "P", "P", "In", "P", "In", "In", "In", "P", "P", "In", "P", "P", "P", "In", "In", "In", "P", "In", "In", "In", "P", "P", "P", "In", "In", "In", "P", "P", "P", "In", "In", "In", "P", "P", "P", "In", "In", "In", "P", "P", "P", "In", "In", "In", "P", "P", "P", "In", "In", "In", "P", "P", "P", "In", "In", "In", "P", "P", "P", "P", "P", "P", "In", "In", "In", "In", "P", "In", "In", "P", "P", "Si", "Si", "Ni", "Ni", "Si", "Si", "Ni", "Si", "Ni", "Si", "Si", "Si", "Si", "Si", "Si", "Si", "Si", "Si", "Si", "Ni", "Ni", "Ni", "Ni", "Si", "Si", "Si", "Si", "Si", "Si", "Si", "Si", "Ni", "Ni", "Ni", "Ni", "Si", "Si", "Si", "Si", "Si", "Si", "Si", "Si", "Ni", "Ni", "Ni", "Ni", "Si", "Si", "Si", "Si", "Si", "Si", "Si", "Si", "Ni", "Ni", "Ni", "Ni"], "cartesian_positions_angstrom": [[-0.402, 4.501, -15.408], [-2.459, 10.442, -15.353], [1.67, 7.493, -15.318], [-2.544, 3.798, -15.354], [-4.574, 7.482, -15.282], [1.703, 5.269, -15.29], [-4.583, 9.782, -15.264], [-0.445, 6.764, -15.277], [-6.7, 6.754, -15.206], [-2.466, 8.188, -15.186], [-0.365, 2.257, -15.182], [-4.503, 5.233, -15.037], [-1.553, 5.158, -13.455], [2.661, 4.617, -13.41], [-5.498, 8.295, -13.361], [-1.337, 7.491, -13.368], [0.532, 3.898, -13.311], [-3.517, 3.928, -13.305], [-1.629, 9.741, -13.271], [2.647, 6.871, -13.27], [0.66, 1.605, -13.274], [-3.634, 10.923, -11.94], [-2.759, 2.223, -11.884], [-6.207, 7.218, -11.509], [-4.127, 5.626, -11.463], [-2.31, 7.421, -11.342], [-0.091, 6.116, -11.26], [-2.076, 2.98, -9.482], [-6.194, 8.852, -9.472], [-4.167, 10.391, -9.438], [0.056, 4.417, -9.39], [-2.128, 8.877, -9.285], [-4.194, 4.386, -9.251], [-2.074, 1.502, -7.361], [-6.262, 7.413, -7.331], [4.178, 5.926, -7.322], [0.028, 5.901, -7.299], [-4.188, 5.933, -7.264], [-2.078, 7.347, -7.259], [-2.087, 8.855, -5.218], [-6.262, 8.855, -5.218], [-2.087, 2.952, -5.218], [-4.174, 4.428, -5.218], [-4.174, 10.331, -5.218], [0.0, 4.428, -5.218], [-4.174, 5.904, -3.131], [-4.174, 11.807, -3.131], [0.0, 5.904, -3.131], [-2.087, 7.38, -3.131], [-6.262, 7.38, -3.131], [2.087, 7.38, -3.131], [-2.087, 8.855, -1.044], [-6.262, 8.855, -1.044], [-2.087, 2.952, -1.044], [-4.174, 4.428, -1.044], [-4.174, 10.331, -1.044], [0.0, 4.428, -1.044], [-4.174, 5.904, 1.044], [-8.349, 5.904, 1.044], [0.0, 5.904, 1.044], [-2.087, 7.38, 1.044], [-6.262, 7.38, 1.044], [2.087, 7.38, 1.044], [-2.087, 8.855, 3.131], [-6.262, 8.855, 3.131], [-2.087, 2.952, 3.131], [-4.174, 4.428, 3.131], [-4.174, 10.331, 3.131], [0.0, 4.428, 3.131], [-4.174, 5.904, 5.218], [-8.349, 5.904, 5.218], [0.0, 5.904, 5.218], [-2.087, 7.38, 5.218], [-6.262, 7.38, 5.218], [2.087, 7.38, 5.218], [2.102, 3.01, 7.247], [-2.085, 2.96, 7.308], [-2.104, 8.862, 7.292], [0.004, 4.442, 7.319], [-4.181, 4.418, 7.314], [-4.171, 10.382, 7.344], [-6.254, 7.397, 9.277], [-2.064, 7.275, 9.303], [2.06, 7.456, 9.444], [-4.213, 5.913, 9.385], [-0.01, 0.092, 9.439], [0.051, 5.866, 9.457], [-2.058, 8.842, 11.258], [-4.087, 10.362, 11.443], [-6.146, 8.661, 11.445], [-2.37, 2.936, 11.599], [0.046, 4.309, 11.51], [-4.313, 4.58, 11.577], [1.179, 5.413, 13.266], [-5.168, 5.415, 13.582], [-0.956, 4.636, 13.608], [-3.248, 10.632, 13.621], [-1.109, 6.964, 13.615], [-7.424, 6.957, 13.705], [1.08, 7.542, 13.759], [-5.363, 9.94, 13.794], [-5.326, 7.688, 13.742], [-3.173, 8.319, 13.731], [-0.991, 2.352, 13.864], [-2.114, 5.384, 15.465], [-2.166, 9.901, 15.509], [0.013, 8.393, 15.554], [-4.188, 11.318, 15.607], [-0.087, 3.992, 15.608], [-4.27, 6.942, 15.624], [-6.271, 8.365, 15.69], [2.008, 6.942, 15.705], [-4.247, 4.73, 15.649], [-2.136, 7.654, 15.69], [2.023, 4.704, 15.806], [-0.02, 1.737, 15.863], [-3.129, 8.361, 17.619], [1.012, 5.438, 17.668], [-5.221, 5.411, 17.62], [-1.078, 2.475, 17.676], [-3.233, 4.011, 17.589], [-7.367, 6.932, 17.711], [-1.131, 6.949, 17.591], [-5.303, 9.89, 17.676], [-1.11, 4.714, 17.61], [-5.253, 7.654, 17.672], [0.971, 7.682, 17.672], [-3.178, 10.599, 17.608], [-2.111, 5.42, 19.596], [-6.276, 8.379, 19.613], [-0.018, 8.39, 19.628], [-4.185, 11.321, 19.606], [1.993, 6.955, 19.615], [-2.163, 9.889, 19.598], [-0.09, 3.999, 19.59], [-4.243, 6.94, 19.608], [-0.057, 1.761, 19.618], [-4.232, 4.719, 19.627], [2.035, 4.714, 19.637], [-2.127, 7.651, 19.591], [-1.062, 2.47, 21.576], [-5.22, 5.412, 21.65], [1.03, 5.433, 21.605], [-3.13, 8.369, 21.598], [-5.29, 9.894, 21.616], [-1.122, 6.944, 21.602], [-7.368, 6.935, 21.555], [-3.215, 4.003, 21.624], [-3.174, 10.61, 21.555], [0.988, 7.678, 21.561], [-5.262, 7.657, 21.526], [-1.087, 4.704, 21.551]]}}], "notes_on_the_results": {"notes": ["the search could add or remove atoms at the chemical potentials given, as if from a reservoir, and the interface energy includes what that gained; had the two crystals been their only source, with pure elements left over, the same cells would give 1.16 J/m², or less if those elements reacted in turn"]}, "run_times": ["structure search with the learned potential PET-MAD, 2 runs (152 to 208 atoms): 888 to 1,097 s each on 16 vCPUs (AMD EPYC).", "r²SCAN relaxation in our DFT code, 2 runs (152 to 208 atoms): 301 to 535 s each on 16 vCPUs (Intel Xeon).", "r²SCAN single point in our DFT code (208 atoms): 1,195 s on 16 vCPUs (AMD EPYC).", "r²SCAN single point in our DFT code (152 atoms): 188 s on 16 vCPUs (AMD EPYC)."]}